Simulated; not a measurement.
{"formula": "Rb5NbS4F2", "space_group": "Amm2", "property": "refractive index and optical absorption", "method": {"name": "r²SCAN+rVV10 by independent particles, moved to HSE06's gap, without excitons, local fields, phonons or spin–orbit coupling", "program": "dft", "known_error": "In our tests on 54 crystals with direct gaps over 1.2 eV, it missed the refractive index measured below the gap by 3% on average, while Abbe numbers were about a quarter too high, and absorption near the edge was often only half the measured."}, "notes": ["The onsets share the error of HSE06's gap. We have no test on such crystals, and in our tests on other compounds of early transition metals HSE06 was usually wider than the measured gap, mostly an edge of absorption, by 0.4 to 1.0 eV.", "Coordinates of k are in the reciprocal axes of the conventional cell.", "The remaining notes are on the crystal's structure and ground state.", "The gap in r²SCAN+rVV10 is typically 20 to 30% too narrow, by our tests."], "structure": {"cell": {"a": 8.477, "b": 12.15, "c": 7.317}, "sites": [["Rb", "2a", 0, 0, 0], ["Rb", "8f", 0.225, 0.2041, 0.393], ["Nb", "2b", 0.5, 0, 0.883], ["S", "4c", 0.2788, 0, 0.7035], ["S", "4e", 0.5, 0.1482, 0.0732], ["F", "4d", 0, 0.2053, 0.1265]], "relaxed_in": "r²SCAN+rVV10", "starting_structure": "a calculated one from the Alexandria database"}, "values": {"refractive_index_at_long_wavelengths": 1.83, "electronic_permittivity": 3.35, "refractive_index_at_589_nm": 1.91, "refractive_index_at_589_nm_by_polarisation": {"along a": 1.91, "along b": 1.9, "along c": 1.92}, "birefringence_at_long_wavelengths": 0.018, "birefringence_at_589_nm": 0.018, "abbe_number": 13, "onset_of_direct_absorption_at_1_per_μm_eV": 3.65, "onset_above_band_gap_eV": 0.03, "onset_of_direct_absorption_at_10_per_μm_eV": 3.84, "direct_absorption_at_589_nm_per_μm": 0, "efficiency_of_an_ideal_solar_cell_0.5_μm_thick_by_direct_absorption_percent": 0.7}, "ground_state": {"method": "r²SCAN+rVV10", "program": "dft", "energy_above_hull_meV_per_atom": 67, "magnetic_order": "none"}, "notes_on_the_results": {"notes": ["Every transition is moved up by 0.66 eV, which makes the least direct gap 3.62 eV, as in HSE06. That is also its band gap.", "The transition across r²SCAN+rVV10's least direct gap, at the zone-boundary point k = (0.5, 1, 0), is weak: its Kane energy 2|p|²/m is 0.11 eV, as a mean over polarisations (0.33 along a, 0.00 along b and 0.00 along c). The first transition at that point whose mean Kane energy is 1 eV or more lies 0.25 eV higher.", "Some polarisation reaches 1 per μm at 3.64 eV, and at 3.84 eV all of them do, a spread of 0.20 eV. By axis, it is first reached at 3.64 eV along a, 3.64 eV along b and 3.84 eV along c.", "Up to 11 eV, the mean ε₂, smoothed by 0.1 eV, has 5 peaks, of which the lowest in energy and the most prominent are 5.2 at 4.0 eV, 3.6 at 4.9 eV, 3.1 at 5.8 eV and 4.9 at 6.5 eV."]}, "run_times": {"this_property": ["HSE06 single point with band energies (12 atoms, 36 k-points, bands at 3 k-points): 26 s on 16 vCPUs (Intel Xeon).", "r²SCAN+rVV10 single point with independent-particle optics (12 atoms, 48 k-points, 119 bands, k·p interpolation between the k-points): 2.2 min on 4 vCPUs (Intel Xeon).", "r²SCAN+rVV10 single point with independent-particle optics (12 atoms, 48 k-points, 1 k-point for the optics, 33 empty bands): 55 s on 4 vCPUs (Intel Xeon).", "Together these used 20 vCPU-minutes."]}}